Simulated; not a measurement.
{"formula": "Na4Ag", "space_group": "I4_1/a", "property": "orbital make-up of the electronic states", "method": {"name": "r²SCAN, with Löwdin's projections of the states", "program": "our DFT code", "known_error": "In our tests on 61 crystals, our DFT code and VASP agreed within 0.05 eV on a centre and 1 point on a share nine times in ten, but another choice of orbitals often changes a share by 10 to 60% of itself, and typically moves a centre by 0.1 eV, or by 0.3 for an early metal's d and 0.7 for a metal's p."}, "notes": ["Our DFT code projects the states on free atoms' orbitals, made orthogonal by Löwdin's method, and our own script averages over energy, so counts and shares are approximate.", "A shell's centre is the mean energy of the middle 80% of its filled states, over all its element's atoms, and its marks are the means around their 10% and 90% points. Its count includes its share of the bonds, so a formally empty shell has one too.", "Energies are from the Fermi level, and states are counted down to −12 eV. A shell may have gaps between its marks, so its centre is a mean and needn't be a level. Weight in a distant band can pull a mark far out, and the centre too.", "Densities of states are of both spins, and are converged to about 5%, except beside narrow peaks and in dips. Those at the Fermi level are averaged over about 0.1 eV, so beside a steep edge they take in its tail."], "caution": "Some of these results are doubtful; see the notes after them.", "values": {"filled_shells": {"Ag 4d": {"electrons_per_atom": 10.0, "centre_eV": -4.74, "lower_mark_eV": -4.8, "upper_mark_eV": -4.7}}, "states_at_the_fermi_level_per_eV_per_atom": 0.37, "mean_states_per_eV_per_atom_in_ranges_from_the_fermi_level": {"−1.5 to 0 eV": 0.31, "−0.3 to 0 eV": 0.33, "0 to 0.3 eV": 0.45, "0 to 1.5 eV": 0.44}, "shares_at_the_fermi_level_percent": {"Ag 4d": 1, "the rest": 99}, "states_at_the_fermi_level_per_eV_per_atom_of_its_element": {"Ag 4d": 0.011}}, "structure": {"origin_choice": 2, "cell": {"a": 6.634, "c": 14.642}, "sites": [["Na", "16f", 0.1476, 0.0162, 0.2959], ["Ag", "4a", 0, 0.25, 0.125]], "relaxed_in": "r²SCAN", "starting_structure": "a calculated one from the Alexandria database"}, "ground_state": {"method": "r²SCAN", "program": "our DFT code", "energy_above_hull_meV_per_atom": 68, "magnetic_order": "none"}, "notes_on_the_results": {"notes": ["Within 1.5 eV of the Fermi level the density of states, per eV and atom and averaged over about 0.1 eV, is highest (0.58) at the upper end of that range. Within 1.5 eV of the Fermi level it is lowest (0.18) at −1.35 eV.", "The rest of the states lies in shells that aren't named, such as most elements' outer s, or in no orbital, as between the atoms. At the Fermi level it is so large that the named shells are a poor description. Most metals' empty p shells aren't projected on, so their neighbours' counts and shares take in part of that weight.", "The remaining notes are on the crystal's structure and ground state.", "Another structure of this formula, one from Alexandria in space group Ibam, lies 38 meV per atom below the crystal."]}, "run_times": {"this_property": ["Our DFT code, r²SCAN single point with density of states (10 atoms, 6×6×6 k-mesh, 11×11×11 k-mesh for the density of states): 22 s on 16 vCPUs (Intel Xeon)."]}}